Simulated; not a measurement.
{"material": "amorphous W₆₈Zr₃₂", "nominal_atomic_percent": {"W": 68.0, "Zr": 32.0}, "how_its_cells_were_made": "The learned potential PET-MAD-S 1.6 cooled 6 melts of about 100 atoms (starting temperature 2600 to 3100 K) at 21 to 24 K/ps, with its pressure corrected to DFT's, to 45% of their starting temperature, and then to 300 K in a few ps. VASP, in r²SCAN at one k-point, without spin, then relaxed each glass's atoms and volume at 0 K. So fast a quench leaves more disorder than a real glass has, and the composition may really crystallise or unmix.", "cell": "Number 1 of 5. One cell's values scatter about the glass's.", "atoms_in_the_cell": {"W": 68, "Zr": 32}, "structure": {"method": "A learned potential's quench, relaxed in r²SCAN by VASP.", "cubic_cell_side_angstrom": 12.278, "positions_angstrom": {"W": [[2.44, 1.19, 11.45], [3.22, 6.54, 11.14], [6.67, 6.86, 6.15], [9.72, 3.97, 1.44], [0.06, 7.28, 2.1], [9.89, 1.42, 1.75], [11.34, 2.85, 8.59], [3.22, 11.85, 9.4], [4.13, 3.35, 11.76], [11.46, 5.39, 3.66], [2.86, 10.56, 2.84], [3.73, 2.32, 9.2], [6.91, 5.96, 8.57], [5.42, 3.63, 7.27], [4.28, 8.91, 4.72], [11.47, 7.53, 5.27], [1.83, 10.64, 5.21], [9.5, 7.19, 10.02], [9.01, 5.96, 4.46], [4.51, 3.55, 2.27], [10.08, 1.71, 6.36], [8.78, 0.61, 4.13], [0.17, 9.78, 3.25], [2.04, 2.88, 1.15], [5.51, 10.24, 2.66], [2.53, 5.68, 1.2], [9.25, 4.4, 8.89], [6.89, 2.32, 3.07], [4.43, 5.07, 9.25], [9.32, 6.67, 7.3], [0.05, 4.84, 1.01], [1.1, 1.31, 9.1], [4.71, 7.93, 7.77], [5.27, 0.72, 10.97], [8.41, 9.57, 1.43], [10.82, 4.68, 6.33], [11.24, 9.47, 0.68], [10.17, 11.76, 11.99], [6.18, 9.71, 6.1], [5.26, 5.52, 0.32], [8.38, 1.82, 8.2], [6.88, 7.51, 0.79], [8.77, 9.77, 11.03], [4.69, 5.96, 2.98], [8.1, 4.31, 6.63], [6.61, 4.62, 4.5], [1.53, 9.01, 0.88], [7.91, 10.46, 3.99], [2.53, 6.45, 8.38], [0.23, 3.11, 5.16], [9.99, 8.49, 3.32], [8.73, 8.64, 5.7], [11.27, 9.31, 10.43], [12.05, 2.77, 2.53], [2.88, 0.72, 6.86], [5.41, 10.41, 9.19], [6.57, 2.73, 0.46], [7.2, 2.02, 5.73], [0.67, 11.33, 10.91], [1.95, 8.32, 6.63], [7.35, 4.95, 2.01], [7.59, 12.14, 10.0], [10.16, 11.18, 2.48], [9.5, 3.24, 4.05], [3.75, 10.46, 7.09], [0.99, 5.82, 5.88], [0.35, 0.91, 6.64], [1.87, 4.51, 3.48]], "Zr": [[6.93, 7.75, 3.51], [11.74, 0.55, 4.06], [10.58, 12.15, 9.13], [10.76, 10.71, 5.49], [7.47, 0.05, 1.29], [0.39, 7.03, 11.38], [4.21, 8.24, 1.28], [10.75, 8.98, 7.85], [5.39, 12.17, 4.63], [0.76, 12.18, 1.36], [0.91, 10.8, 7.97], [10.78, 4.76, 10.98], [1.6, 4.08, 10.51], [3.92, 5.92, 5.83], [4.32, 0.82, 1.58], [11.89, 1.93, 11.71], [7.67, 8.84, 8.46], [5.7, 7.71, 10.53], [9.04, 2.1, 11.09], [2.25, 1.31, 3.9], [2.12, 7.59, 3.75], [6.2, 10.34, 11.94], [6.48, 3.08, 9.76], [9.72, 6.82, 0.97], [7.8, 5.23, 11.36], [8.14, 11.56, 6.85], [12.04, 6.16, 8.47], [5.56, 0.6, 7.76], [2.5, 8.99, 9.73], [4.33, 2.91, 4.96], [3.36, 10.81, 12.12], [2.01, 3.67, 7.35]]}}, "density": {"method": "The volume that VASP's r²SCAN gave after the learned potential's quench.", "known_error": "Against 31 measured amorphous metals it was 3% high on average, and its root-mean-square error in a change was 9%.", "g_per_cm3": 13.8}, "resistivity": {"method": "Calculated by the Kubo–Greenwood formula, in r²SCAN without spin, by our plane-wave PAW DFT code, at 500 eV on a shifted 3×3×3 mesh. The formula's delta function is broadened to a half-width of 0.1 eV at 1/e of its height. The conductivity is averaged over the axes. The structure is VASP's relaxed one, with no thermal motion, so the temperature enters only by the Fermi function. Spin–orbit coupling, localisation beyond the cell, and a real sample's impurities, voids and surfaces are left out.", "known_error": "It narrowly missed our bar on 93 measured amorphous metals with under 40% of Mn, Fe and Co. It was about 10% low on average, and the root-mean-square error of the logarithm was 26% (32% among films), against 53% for one constant. By a split made afterwards, the 71 that are based on transition metals give 21% against 28%, with 83% of clearly different pairs in the right order, where our bar is 85%. All ten that measure over 300 µΩ cm came out at 0.4 to 0.7 of that. Only one of the 93 held nitrogen, and none was a boride or phosphide of an early transition metal.", "cautions": ["Some of these results are doubtful; see the notes after them."], "at_300_k_microohm_cm": 152.0, "at_other_broadenings_microohm_cm": {"0.05 eV": 159.0, "0.2 eV": 145.0, "0.4 eV": 140.0}, "notes_on_the_results": {"cautions": ["In this cell, the program found no broadening at which the conductivity is level at 300 K.", "Among the checked alloys that were calculated at 100 to 200 µΩ cm, one constant did as well as this method (22%), so a small difference from another such alloy may not be real."]}}, "density_of_states": {"method": "Our sums over the same levels, in r²SCAN without spin, by our plane-wave PAW DFT code, each broadened by exp(−x²/s²) with s = 0.15 eV, and counting both spins.", "known_error": "It wasn't checked against measurements. A measured Sommerfeld coefficient is larger than the bare one, by the electrons' coupling to vibrations and spins.", "at_the_fermi_level_per_ev_and_atom": 0.79}, "run_times": ["r²SCAN ground state and Kubo–Greenwood sums in our DFT code (100 atoms): 298 s on 16 vCPUs (AMD EPYC)."]}